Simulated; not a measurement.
{"series": "The ions of IrCl₃₋ₙ(OH)ₙ, in the gas", "what_changes": "the number of Cl ligands that OH replaces, n", "about": "These values are gathered from the members' own records, and the series may have further members that aren't given here. A pair of members is compared in the methods that have both. The methods disagree on it if two put it in opposite orders, each by more than any stated margin, and it's otherwise too close to tell if one is within that margin. Signs are counted likewise. A percentage is null where the mean size is within the margin. Agreement between methods doesn't show that they're right.", "quantities": [{"quantity": "the vertical ionisation energy, in eV", "methods_and_checks": ["Single points in PySCF, in a triple-zeta basis with diffuse functions (quadruple zeta for CCSD(T)), on ωB97X-D3(BJ) structures, with a shared spin–orbit shift and, unless the value is vertical, zero-point energy. A member may never have been made. The check that follows covers only the members that are marked as within it. On 24 measured vertical ionisation energies of transition metals' compounds (d⁰ and d¹⁰ halides and oxides, metallocenes and two carbonyls), ωB97M-V is off by a mean of 0.22 eV (2.3%), which passes the limit of 5% that was set beforehand, as do its trends."], "members": [{"member": "IrCl3", "ωB97M-V": 9.9, "PBE0-D3(BJ)": 9.67, "r²SCAN-D4": 9.42, "B2GP-PLYP-D3(BJ)": 9.62, "CCSD(T)": 9.77}, {"member": "IrCl2(OH)", "note": "In B2GP-PLYP-D3(BJ), IrCl2(OH)⁺ at the neutral's structure slid away from the electronic state that it started in. The triplet of IrCl2(OH) lies too close to its singlet to be sure of its spin.", "ωB97M-V": 9.33, "PBE0-D3(BJ)": 9.12, "r²SCAN-D4": 8.84, "B2GP-PLYP-D3(BJ)": 9.24, "CCSD(T)": 9.24}, {"member": "Ir(OH)3", "ωB97M-V": 8.92, "PBE0-D3(BJ)": 8.8, "r²SCAN-D4": 8.67, "B2GP-PLYP-D3(BJ)": 8.87, "CCSD(T)": 8.96}], "agreement": {"margin": 0.05, "all methods": {"on_each_member's_sign": {"agree": 3, "disagree": 0}, "on_each_pair's_order": {"agree": 3, "disagree": 0}}, "PBE0-D3(BJ) against ωB97M-V": {"on_each_member's_sign": {"agree": 3, "disagree": 0}, "on_each_pair's_order": {"agree": 3, "disagree": 0}, "mean_difference": -0.187, "mean_absolute_difference_as_percent_of_the_mean_size": 2.0, "mean_absolute_difference_in_changes_between_members_as_percent_of_their_mean_size": 11.2}, "r²SCAN-D4 against ωB97M-V": {"on_each_member's_sign": {"agree": 3, "disagree": 0}, "on_each_pair's_order": {"agree": 3, "disagree": 0}, "mean_difference": -0.407, "mean_absolute_difference_as_percent_of_the_mean_size": 4.3, "mean_absolute_difference_in_changes_between_members_as_percent_of_their_mean_size": 24.5}, "B2GP-PLYP-D3(BJ) against ωB97M-V": {"on_each_member's_sign": {"agree": 3, "disagree": 0}, "on_each_pair's_order": {"agree": 3, "disagree": 0}, "mean_difference": -0.14, "mean_absolute_difference_as_percent_of_the_mean_size": 1.5, "mean_absolute_difference_in_changes_between_members_as_percent_of_their_mean_size": 23.5}, "CCSD(T) against ωB97M-V": {"on_each_member's_sign": {"agree": 3, "disagree": 0}, "on_each_pair's_order": {"agree": 3, "disagree": 0}, "mean_difference": -0.06, "mean_absolute_difference_as_percent_of_the_mean_size": 0.9, "mean_absolute_difference_in_changes_between_members_as_percent_of_their_mean_size": 17.3}}}, {"quantity": "the adiabatic ionisation energy, in eV", "methods_and_checks": ["Single points in PySCF, in a triple-zeta basis with diffuse functions (quadruple zeta for CCSD(T)), on ωB97X-D3(BJ) structures, with a shared spin–orbit shift and, unless the value is vertical, zero-point energy. A member may never have been made. Each ion has the lowest form that any start reached. Other isomers weren't searched for, and may lie lower. The check that follows covers only the members that are marked as within it. On 23 measured adiabatic ionisation energies of transition metals' compounds (small oxides, carbonyls, Cp compounds and three monofluorides), ωB97M-V is off by a mean of 0.22 eV (2.9%), which passes the limit of 5% that was set beforehand, as do its trends."], "members": [{"member": "IrCl3", "note": "The quartet of IrCl3⁺ lies too close to its doublet to be sure of its spin.", "ωB97M-V": 9.59, "PBE0-D3(BJ)": 9.38, "r²SCAN-D4": 9.19, "B2GP-PLYP-D3(BJ)": 9.26, "CCSD(T)": 9.43}, {"member": "IrCl2(OH)", "note": "The triplet of IrCl2(OH) lies too close to its singlet to be sure of its spin.", "ωB97M-V": 9.24, "PBE0-D3(BJ)": 9.01, "r²SCAN-D4": 8.74, "B2GP-PLYP-D3(BJ)": 9.0, "CCSD(T)": 9.14}, {"member": "Ir(OH)3", "ωB97M-V": 8.71, "PBE0-D3(BJ)": 8.6, "r²SCAN-D4": 8.42, "B2GP-PLYP-D3(BJ)": 8.72, "CCSD(T)": 8.8}], "agreement": {"margin": 0.05, "all methods": {"on_each_member's_sign": {"agree": 3, "disagree": 0}, "on_each_pair's_order": {"agree": 3, "disagree": 0}}, "PBE0-D3(BJ) against ωB97M-V": {"on_each_member's_sign": {"agree": 3, "disagree": 0}, "on_each_pair's_order": {"agree": 3, "disagree": 0}, "mean_difference": -0.183, "mean_absolute_difference_as_percent_of_the_mean_size": 2.0, "mean_absolute_difference_in_changes_between_members_as_percent_of_their_mean_size": 13.6}, "r²SCAN-D4 against ωB97M-V": {"on_each_member's_sign": {"agree": 3, "disagree": 0}, "on_each_pair's_order": {"agree": 3, "disagree": 0}, "mean_difference": -0.397, "mean_absolute_difference_as_percent_of_the_mean_size": 4.3, "mean_absolute_difference_in_changes_between_members_as_percent_of_their_mean_size": 23.9}, "B2GP-PLYP-D3(BJ) against ωB97M-V": {"on_each_member's_sign": {"agree": 3, "disagree": 0}, "on_each_pair's_order": {"agree": 3, "disagree": 0}, "mean_difference": -0.187, "mean_absolute_difference_as_percent_of_the_mean_size": 2.1, "mean_absolute_difference_in_changes_between_members_as_percent_of_their_mean_size": 38.6}, "CCSD(T) against ωB97M-V": {"on_each_member's_sign": {"agree": 3, "disagree": 0}, "on_each_pair's_order": {"agree": 3, "disagree": 0}, "mean_difference": -0.0567, "mean_absolute_difference_as_percent_of_the_mean_size": 1.3, "mean_absolute_difference_in_changes_between_members_as_percent_of_their_mean_size": 28.4}}}, {"quantity": "the adiabatic electron affinity, in eV", "methods_and_checks": ["Single points in PySCF, in a triple-zeta basis with diffuse functions (quadruple zeta for CCSD(T)), on ωB97X-D3(BJ) structures, with a shared spin–orbit shift and, unless the value is vertical, zero-point energy. A member may never have been made. Each ion has the lowest form that any start reached. Other isomers weren't searched for, and may lie lower. The check that follows covers only the members that are marked as within it. On 36 measured adiabatic electron affinities of transition metals' compounds (mostly oxides and carbonyls, with only two halides), ωB97M-V is off by a mean of 0.20 eV (9.8%), which passes the limit of 12% that was set beforehand, as do its trends."], "members": [{"member": "IrCl3", "note": "The quartet of IrCl3⁻ lies too close to its doublet to be sure of its spin.", "ωB97M-V": 3.55, "PBE0-D3(BJ)": 3.27, "r²SCAN-D4": 3.1, "B2GP-PLYP-D3(BJ)": 3.36, "CCSD(T)": 3.46}, {"member": "IrCl2(OH)", "note": "The triplet of IrCl2(OH) lies too close to its singlet to be sure of its spin.", "ωB97M-V": 3.06, "PBE0-D3(BJ)": 2.84, "r²SCAN-D4": 2.74, "B2GP-PLYP-D3(BJ)": 2.84, "CCSD(T)": 2.97}, {"member": "Ir(OH)3", "ωB97M-V": 1.43, "PBE0-D3(BJ)": 1.2, "r²SCAN-D4": 1.1, "B2GP-PLYP-D3(BJ)": 1.2, "CCSD(T)": 1.34}], "agreement": {"margin": 0.05, "all methods": {"on_each_member's_sign": {"agree": 3, "disagree": 0}, "on_each_pair's_order": {"agree": 3, "disagree": 0}}, "PBE0-D3(BJ) against ωB97M-V": {"on_each_member's_sign": {"agree": 3, "disagree": 0}, "on_each_pair's_order": {"agree": 3, "disagree": 0}, "mean_difference": -0.243, "mean_absolute_difference_as_percent_of_the_mean_size": 9.1, "mean_absolute_difference_in_changes_between_members_as_percent_of_their_mean_size": 2.8}, "r²SCAN-D4 against ωB97M-V": {"on_each_member's_sign": {"agree": 3, "disagree": 0}, "on_each_pair's_order": {"agree": 3, "disagree": 0}, "mean_difference": -0.367, "mean_absolute_difference_as_percent_of_the_mean_size": 13.7, "mean_absolute_difference_in_changes_between_members_as_percent_of_their_mean_size": 6.1}, "B2GP-PLYP-D3(BJ) against ωB97M-V": {"on_each_member's_sign": {"agree": 3, "disagree": 0}, "on_each_pair's_order": {"agree": 3, "disagree": 0}, "mean_difference": -0.213, "mean_absolute_difference_as_percent_of_the_mean_size": 8.0, "mean_absolute_difference_in_changes_between_members_as_percent_of_their_mean_size": 1.9}, "CCSD(T) against ωB97M-V": {"on_each_member's_sign": {"agree": 3, "disagree": 0}, "on_each_pair's_order": {"agree": 3, "disagree": 0}, "mean_difference": -0.09, "mean_absolute_difference_as_percent_of_the_mean_size": 3.4, "mean_absolute_difference_in_changes_between_members_as_percent_of_their_mean_size": 0.0}}}, {"quantity": "the peak of the total cross section for ionisation by electrons, in Å²", "methods_and_checks": ["The binary-encounter-Bethe (BEB) model, on PySCF's Hartree–Fock orbitals with its threshold moved to DFT's ionisation energy, or on G₀W₀'s levels from ωB97X-D3(BJ). Both have core potentials beyond Ne. On 1 measured peak cross section of a transition metal's compound, BEB on Hartree–Fock's levels is off by 0.30 Å² (2.0%), but that is too few to judge."], "members": [{"member": "IrCl3", "BEB on Hartree–Fock's levels": 13.4, "BEB on G₀W₀'s levels": 16.2}, {"member": "IrCl2(OH)", "note": "The triplet of IrCl2(OH) lies too close to its singlet to be sure of its spin.", "BEB on Hartree–Fock's levels": 12.7, "BEB on G₀W₀'s levels": 15.3}, {"member": "Ir(OH)3", "BEB on Hartree–Fock's levels": 10.6, "BEB on G₀W₀'s levels": 13.0}], "agreement": {"BEB on G₀W₀'s levels against BEB on Hartree–Fock's levels": {"on_each_member's_sign": {"agree": 3, "disagree": 0}, "on_each_pair's_order": {"agree": 3, "disagree": 0}, "mean_difference": 2.6, "mean_absolute_difference_as_percent_of_the_mean_size": 21.3, "mean_absolute_difference_in_changes_between_members_as_percent_of_their_mean_size": 14.3}}}, {"quantity": "the mean static electronic polarisability, in Å³", "methods_and_checks": ["ωB97M-V without its VV10 term, in PySCF, with all electrons in x2c-TZVPPall and diffuse functions. The polarisability is the electronic part alone, from the dipole in small static fields. The check that follows covers only the members that are marked as within it. On 16 measured polarisabilities (of hydrides, halides, three metallocenes and OsO4), ωB97M-V is off by a mean of 0.31 Å³ (3.6%), which passes the limit of 6% that was set beforehand, as do its trends."], "members": [{"member": "IrCl3", "ωB97M-V": 12.9}, {"member": "IrCl2(OH)", "note": "The triplet of IrCl2(OH) lies too close to its singlet to be sure of its spin.", "ωB97M-V": 11.0}, {"member": "Ir(OH)3", "ωB97M-V": 7.93}]}]}